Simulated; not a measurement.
{"formula": "SrCu2O3", "space_group": "Cmmm", "property": "relaxed structure and formation energy", "method": {"name": "r²SCAN", "program": "dft", "known_error": "On oxides and halides in our tests, it missed measured formation enthalpies by 0.07 eV per atom and volumes by 1% on average. Its competing phases and elements may have used one too. Put on one zero, their energies agreed within 0.13 meV per atom in nine of ten, but about one magnetic run in fifty ended in another state."}, "notes": ["A learned potential took the relaxation's first steps, and DFT finished it. No distortion of lower symmetry was looked for, except any that an order of spins or orbitals brings, so the crystal may be unstable against one.", "The hull is built from a list of measured and predicted phases of these elements, in the same method. Most of those were relaxed by a learned potential and then loosely by DFT, which in a few left the potential's cell as it was.", "In our tests the cohesive energies of 22 transition metals missed by 0.4 eV per atom on average, and a compound carries its elements' errors in proportion.", "A label such as O1 counts that element's sites, in the structure's order.", "The measured crystal that matches it was made under high pressure, and may be only metastable at normal pressure.", "The formation energy is relative to fcc Sr (ferromagnetic in r²SCAN, unlike the real metal; the moments lower that metal by about 8 meV per Sr atom), fcc Cu and O₂ molecules.", "Its gap is called direct or indirect in the zone of the magnetic cell, which is twice as large as the crystal's primitive cell and folds its bands.", "r²SCAN can choose the wrong magnetic order, or give one to a crystal that really has none."], "caution": "Some of these results are doubtful; see the notes after them.", "structure": {"cell": {"a": 3.92, "b": 11.526, "c": 3.504}, "sites": [["Sr", "2a", 0, 0, 0], ["Cu", "4j", 0, 0.3347, 0.5], ["O", "2c", 0.5, 0, 0.5], ["O", "4j", 0, 0.1703, 0.5]], "relaxed_in": "r²SCAN", "before_relaxation": {"source": "a measured one from the Crystallography Open Database", "space_group": "Cmmm", "cell": {"a": 3.931, "b": 11.563, "c": 3.493}, "sites": [["Sr", "2a", 0, 0, 0], ["Cu", "4j", 0, 0.3342, 0.5], ["O", "2c", 0.5, 0, 0.5], ["O", "4j", 0, 0.1699, 0.5]]}}, "values": {"formation_energy_eV_per_atom": -1.542, "energy_above_hull_meV_per_atom": 8, "cohesive_energy_eV_per_atom": 4.56, "band_gap_eV": 1.02, "gap_is_direct": false, "least_direct_gap_eV": 1.35, "density_g_per_cm3": 5.51, "volume_Å3_per_atom": 13.19, "magnetic_order": "antiferromagnetic", "kind_of_order_is_decided_in_this_method": true, "net_moment_μB_per_formula_unit": 0.0, "dimensions_of_bonding": 3, "is_polar": false, "nearest_neighbours_Å": {"Cu–O": 1.89, "Sr–O": 2.63}, "neighbours": {"Sr": "8 O at 2.63 Å [distorted SrO₈ cube]", "Cu": "4 O (1 at 1.89, 1 at 1.91 and 2 at 1.96 Å) [CuO₄ square]", "O1": "2 Cu at 1.91 Å (180° apart) and 4 Sr at 2.63 Å", "O2": "3 Cu (1 at 1.89 and 2 at 1.96 Å) and 2 Sr at 2.63 Å"}, "shortest_distances_of_other_pairs_Å": {"Cu–Cu": 2.77, "Sr–Cu": 3.25, "Sr–Sr": 3.5}, "lowest_mixture_of_other_formulas": [{"formula": "SrCuO2", "space_group": "Cmcm", "share_of_atoms": 0.667, "formation_energy_eV_per_atom": -1.941, "structure_is_from": "the Materials Project"}, {"formula": "CuO", "space_group": "C2/c", "share_of_atoms": 0.333, "formation_energy_eV_per_atom": -0.771, "structure_is_from": "the Materials Project"}], "energy_above_that_mixture_meV_per_atom": 8}, "measured": ["Measured at an unlisted temperature: a = 3.931 Å, b = 11.563 Å and c = 3.493 Å (Azuma et al., Journal of the American Chemical Society 126, 8244, 2004; COD 4124613). That crystal was made under high pressure. The relaxed volume is 0.3% smaller. In the measured cell, the relaxed fractional coordinates put every atom within 0.01 Å of its measured place."], "notes_on_the_results": {"notes": ["Through its 8 O, Sr shares faces with 2 Sr, edges with 2 Sr and 8 Cu, and corners with 4 Sr and 4 Cu. Through its 4 O, Cu shares edges with 4 Sr and 2 Cu, and corners with 2 Sr and 3 Cu (Cu–O–Cu 177 to 180°).", "Another structure of this formula, one from the Materials Project in space group Pmmn, is level with the crystal, and has nearly the same volume.", "The relaxed crystal is itself among the listed phases, one from the Materials Project, and the Materials Project or the COD lists a sample in its space group.", "Without a U, the gap in r²SCAN of a compound with moments on an open d shell can be several times too narrow."]}, "run_times": {"relaxation_and_ground_state": ["The learned potential PET-MAD, first guess at the structure, which DFT may not use (6 atoms): 12 s on 4 vCPUs (AMD EPYC).", "r²SCAN single point, 15 runs: from 7 s (6 atoms, 336 k-points, light settings) to 28 s (6 atoms, 1,080 k-points, spin-polarised) on 4 vCPUs (AMD EPYC), summing to 3.9 min.", "r²SCAN single point, 7 runs (12 atoms, spin-polarised): from 6 s to 11 s (both of those: 192 k-points, light settings) on 16 vCPUs, summing to 58 s.", "r²SCAN relaxation, 3 runs (spin-polarised, 5 steps): from 7 s (6 atoms, 480 k-points) to 15 s (6 atoms, 1,080 k-points) on 16 vCPUs (AMD EPYC), summing to 35 s.", "r²SCAN single point with band energies, 4 runs (12 atoms, 245 k-points, spin-polarised): from 8 s (bands at 30 k-points) to 17 s (bands at 115 k-points) on 16 vCPUs (AMD EPYC), summing to 48 s.", "Together these used 54 vCPU-minutes."]}}